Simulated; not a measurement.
{"formula": "BaCuAgGe2", "space_group": "I-4m2", "property": "relaxed structure and formation energy", "method": {"name": "r²SCAN", "program": "dft", "known_error": "On alloys and other crystals with few anions or none in our tests, it missed measured formation enthalpies by 0.05 eV per atom and volumes by 1.5% on average. Its competing phases and elements may have used any of our builds. Put on one zero, their energies agreed within 0.13 meV per atom in nine of ten, but about one magnetic run in fifty ended in another state."}, "notes": ["A learned potential took the relaxation's first steps, and DFT finished it. No distortion of lower symmetry was looked for, except any that an order of spins or orbitals brings, so the crystal may be unstable against one.", "The hull is built from a list of measured and predicted phases of these elements, in the same method. Most of those were relaxed by a learned potential and then loosely by DFT, which in a few left the potential's cell as it was.", "In our tests the cohesive energies of 22 transition metals missed by 0.4 eV per atom on average, and a compound carries its elements' errors in proportion.", "The states at the Fermi level are averaged over about 0.1 eV.", "The formation energy is relative to bcc Ba, fcc Cu, fcc Ag and diamond Ge.", "Our list of phases has no other structure of this formula, so none was compared."], "structure": {"cell": {"a": 4.529, "c": 10.507}, "sites": [["Ba", "2a", 0, 0, 0], ["Cu", "2c", 0, 0.5, 0.25], ["Ag", "2d", 0, 0.5, 0.75], ["Ge", "4e", 0, 0, 0.3761]], "relaxed_in": "r²SCAN", "before_relaxation": {"source": "a calculated one from the Alexandria database", "space_group": "I-4m2", "cell": {"a": 4.581, "c": 10.584}, "sites": [["Ba", "2a", 0, 0, 0], ["Cu", "2c", 0, 0.5, 0.25], ["Ag", "2d", 0, 0.5, 0.75], ["Ge", "4e", 0, 0, 0.3766]]}}, "values": {"formation_energy_eV_per_atom": -0.32, "energy_above_hull_meV_per_atom": 64, "cohesive_energy_eV_per_atom": 3.63, "band_gap_eV": 0.0, "states_at_fermi_level_per_eV_per_atom": 0.36, "unenhanced_sommerfeld_coefficient_mJ_per_K2_per_mol_of_atoms": 0.85, "density_g_per_cm3": 7.0, "volume_Å3_per_atom": 21.55, "magnetic_order": "none", "dimensions_of_bonding": 3, "is_polar": false, "nearest_neighbours_Å": {"Ge–Ge": 2.6, "Ag–Ge": 2.62, "Cu–Ge": 2.62, "Ba–Ge": 3.46}, "neighbours": {"Ba": "8 Ge at 3.46 Å, 4 Cu at 3.47 Å and 4 Ag at 3.47 Å [2 more Ge at 3.95 Å]", "Cu": "4 Ge at 2.62 Å, 4 Ag at 3.20 Å and 4 Ba at 3.47 Å", "Ag": "4 Ge at 2.62 Å, 4 Cu at 3.20 Å and 4 Ba at 3.47 Å", "Ge": "1 Ge at 2.60 Å, 2 Cu at 2.62 Å, 2 Ag at 2.62 Å and 4 Ba at 3.46 Å [1 more Ba at 3.95 Å]"}, "lowest_mixture_of_other_formulas": [{"formula": "Ba2AgGe3", "space_group": "Fddd", "share_of_atoms": 0.496, "formation_energy_eV_per_atom": -0.621, "structure_is_by_analogy": true}, {"formula": "BaCu9Ge4", "space_group": "I4/mcm", "share_of_atoms": 0.295, "formation_energy_eV_per_atom": -0.159, "structure_is_from": "the Materials Project"}, {"formula": "Ag", "share_of_atoms": 0.117}, {"formula": "Ba4Cu3Ge20", "space_group": "Pm-3n", "share_of_atoms": 0.091, "formation_energy_eV_per_atom": -0.321, "structure_is_from": "the Materials Project"}], "energy_above_that_mixture_meV_per_atom": 64}, "notes_on_the_results": {"notes": ["No lower state came from starting with parallel spins."]}, "run_times": {"relaxation_and_ground_state": ["The learned potential PET-MAD, first guess at the structure, which DFT may not use (5 atoms): 16 s on 4 vCPUs (AMD EPYC).", "r²SCAN single point, 5 runs (5 atoms): from 6 s (75 k-points, spin-polarised) to 12 s (864 k-points) on 4 vCPUs (AMD EPYC), summing to 40 s.", "r²SCAN relaxation (5 atoms, 400 k-points, 5 steps): 12 s on 4 vCPUs (AMD EPYC).", "r²SCAN single point with band energies (5 atoms, 400 k-points, bands at 199 k-points): 23 s on 4 vCPUs (AMD EPYC).", "Together these used 6.1 vCPU-minutes."]}}